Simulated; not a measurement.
{"formula": "Ba6AuIn2N", "space_group": "P2_1/c", "property": "Bader charges", "method": {"name": "r²SCAN, with Bader's analysis of the density", "program": "our DFT code", "known_error": "In our tests on over 100 crystals, our DFT code's and VASP's mean charges of an element differed by 0.01 e in the median, and by about 0.3 e at most, in perchlorates, where our DFT code's match a calculation with all the electrons."}, "notes": ["A Bader charge is not an oxidation state: in a salt it's usually smaller, and in an alloy it also counts how the atoms share the space.", "Our own script averages the atoms' charges, and gives any maximum of the density on a bond between two like atoms of a non-metal or metalloid to those atoms.", "Electrons between the atoms, as in an electride, count as an atom's unless the density has a maximum there.", "The values leave out spin–orbit coupling.", "The remaining notes are on the crystal's structure and ground state.", "r²SCAN can give a metal moments that are too large, or that the real one lacks, and can choose the wrong order."], "values": {"mean_charges_e": {"Ba": 1.14, "Au": -1.18, "In": -1.89, "N": -1.86}, "mean_basin_volumes_Å3": {"Ba": 33.8, "Au": 41.1, "In": 68.2, "N": 20.4}}, "structure": {"cell": {"a": 8.153, "b": 8.404, "c": 14.21, "beta": 124.68}, "sites": [["Ba", "4e", 0.179, 0.1809, 0.4564], ["Ba", "4e", 0.2834, 0.7228, 0.4606], ["Ba", "4e", 0.3526, 0.0136, 0.2721], ["Au", "2a", 0, 0, 0], ["In", "4e", 0.2331, 0.0597, 0.7514], ["N", "2d", 0.5, 0, 0.5]], "relaxed_in": "r²SCAN", "starting_structure": "a calculated one from the Alexandria database"}, "ground_state": {"method": "r²SCAN", "program": "our DFT code", "energy_above_hull_meV_per_atom": 33, "magnetic_order": "ferromagnetic"}, "run_times": {"this_property": ["Our DFT code, r²SCAN single point with Bader charges (20 atoms, 192 k-points, spin-polarised): 3.0 min on 16 vCPUs (AMD EPYC)."]}}